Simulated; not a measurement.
{"property": "XPS core-level shifts at a defect", "host": "cuprite Cu₂O", "formula": "Cu2O", "space_group": "Pn-3m", "defect": "Cl on a site of O next to Cl on a site of O", "symbol": "Cl_O–Cl_O(0)", "charge": 0, "series": ["Core-level shifts of Cl in cuprite Cu₂O", "Core-level shifts of the host's atoms around a guest on a site of O next to Cl on a site of O in cuprite Cu₂O"], "method": "Every value is calculated by DFT, and not measured, in the plane-wave PAW program VASP 6.6.1. The cell has 120 sites, on a lattice from r²SCAN in our DFT code, with one mean-value k-point, a cutoff of 410 eV, a finer grid for the density than usual and the PAW files Cl_GW, Cu and O. The start is the lowest state of this charge in an earlier search of many sites, shapes and spins, in r²SCAN and HSE06. Its relaxation is in the meta-GGA r²SCAN, as a closed shell. That state's bonds, charges and core levels are used to choose at most three atoms, within 5.5 Å of the defect. On that structure, r²SCAN, the screened hybrid HSE06 and the GGA PBEsol give each one's binding energy as the difference of two total energies (ΔSCF), without and with a whole core hole. Its electron leaves the cell, the valence electrons relax, and the atoms and the other core electrons are held. The hole has no spin, and there is no spin–orbit coupling. Such an energy holds a constant of the PAW file, so only its shift is given, from a reference in the same supercell. Our own code aligns each cell with the perfect one by its far atoms' core levels, and takes out the potential of a charged defect's images, as Kumagai and Oba's point charges (Phys. Rev. B 89, 195205) in the crystal's calculated static permittivity. Bader charges are from critic2, with the smooth valence density summed in the whole density's basins, so they can differ from all-electron ones. The warm-ups start from neutral atoms' density, which in a charged cell draws a harmless warning from VASP's mixer (BRMIX).", "definitions": "A positive shift is to a higher binding energy. It's that between two peaks of one sample, with one Fermi level, in the limit of few defects. A defect that moves the Fermi level also moves all the peaks together, which isn't counted. A charged defect's own potential is counted, with no screening by free carriers or by a nearby defect of the other sign. The initial-state part is from the Kohn–Sham core level in the ground state, and the screening part is the rest, which is negative where the electrons screen the hole better than at the reference. The final state is the one that an SCF with a closed shell reached, and there are no satellites, widths or intensities. Few atoms lie beside a dilute defect, so a shift doesn't show that its peak could be seen. A small v is a vacancy.", "lab_check": "This method missed its lab check, whose mark was a mean miss of 25%. On 36 shifts of a host's atom with one or two known bonds changed, r²SCAN's mean miss was 0.63 eV, or 56% of the measured shifts' mean size (59% in HSE06 and 52% in PBEsol). Of the 34 that were measured at 0.3 eV or more, it gave 33 the right sign and 1 almost no shift, but it gave the smaller shift of Si–H in silicon the wrong sign. All are lines of O, C, Si, Ge or As, so no metal's line was checked, and none was measured at a lone defect in a bulk crystal. They are of the same bond at a surface, at an interface or in a film, where its strain, screening and charge differ. Our shift was too large in 13 of the 14 where our defect was charged (mostly O–H), and too small in 15 of the 22 where it was neutral. On 6 shifts between two forms of a guest, mostly in heavily doped or implanted samples, r²SCAN's mean miss was 2.55 eV (89%), with every sign right. Most of that miss is from two shifts in SiO₂ between forms of opposite charge, which it made about 2.5 times too large.", "known_error": "In our tests in r²SCAN, a cell about twice as large moved 35 shifts at 16 charged defects by a mean 0.02 eV (1.5% of their mean size) and at most 0.08, and 12 shifts at 6 neutral ones by a mean 0.04 eV (6%) and at most 0.15, at a deep defect in silicon. A cutoff of 600 eV with harder PAW files for the light elements moved 20 shifts by a mean 0.01 eV (0.7%). Like atoms' core levels in the perfect cells differ by up to 0.04 eV, and mostly by under 0.01, so a shift of under 0.1 eV means little. Searching 61 defects again, with three times the random moves, found a lower state at 7 of their 183 stable charges (4%).", "lines": [{"line": "Cl 2p", "atom": "Cl2", "which": "the defect's own Cl", "neighbours_in_r²SCAN": "6 Cu at 2.33 to 2.75 Å and 1 O at 2.84 Å", "Bader_charge_in_r²SCAN_e": -0.63, "against": "the line of Cl_O(+1) in the same crystal", "shift_eV": {"r²SCAN": -3.11, "HSE06": -3.41, "PBEsol": -2.98}, "agreement_between_methods": "The three methods agree on the sign. They span 0.43 eV, or 14% of their mean size.", "parts_in_r²SCAN_eV": {"initial_state": -3.04, "screening": -0.07}, "alignment_and_images_included_in_r²SCAN_eV": -0.43, "reference_sites_in_r²SCAN": [{"neighbours": "4 Cu at 2.13 Å", "Bader_charge_e": -0.55}]}, {"line": "Cu 2p", "atom": "Cu1", "which": "part of the defect itself, on no site of Cu's own or sharing one", "neighbours_in_r²SCAN": "1 O at 2.03 Å, 1 Cl at 2.22 Å and 4 Cu at 2.41 to 2.49 Å", "Bader_charge_in_r²SCAN_e": 0.4, "against": "the line of Cu in the perfect crystal", "shift_eV": {"r²SCAN": 0.1, "HSE06": 0.16, "PBEsol": 0.1}, "agreement_between_methods": "The three methods don't settle the sign, as at least one is within 0.1 eV of zero. They span 0.06 eV, or 50% of their mean size.", "parts_in_r²SCAN_eV": {"initial_state": 0.07, "screening": 0.03}, "alignment_and_images_included_in_r²SCAN_eV": 0.11, "reference_sites_in_r²SCAN": [{"neighbours": "2 O at 1.84 Å", "Bader_charge_e": 0.55}]}, {"line": "O 1s", "atom": "O10", "which": "of the O at and around the defect, the one with the largest initial-state shift, which is on or near a site of its own, 2.0 Å from the nearest part of the defect", "neighbours_in_r²SCAN": "4 Cu at 1.81 to 2.03 Å", "Bader_charge_in_r²SCAN_e": -1.1, "against": "the line of O in the perfect crystal", "shift_eV": {"r²SCAN": -0.61, "HSE06": -0.66, "PBEsol": -0.57}, "agreement_between_methods": "The three methods agree on the sign. They span 0.09 eV, or 15% of their mean size.", "parts_in_r²SCAN_eV": {"initial_state": -0.52, "screening": -0.09}, "alignment_and_images_included_in_r²SCAN_eV": 0.11, "reference_sites_in_r²SCAN": [{"neighbours": "4 Cu at 1.84 Å", "Bader_charge_e": -1.1}]}], "structure_in_r²SCAN": {"shape": "One Cu lies between the sites, with 1 O at 2.03 Å, 1 Cl at 2.22 Å and 4 Cu at 2.41 to 2.49 Å. One Cl lies between the sites, with 6 Cu at 2.33 to 2.75 Å and 1 O at 2.84 Å. One Cl lies between the sites, with 4 Cu at 2.19 to 2.53 Å and 1 O at 2.78 Å. A 4-fold site of O is empty, 2.38 Å from the Cu, 1.29 Å from the Cl and 1.96 Å from the Cl. A 2-fold site of Cu is empty, 1.13 Å from the Cu, 3.13 Å from the Cl and 1.09 Å from the Cl. A 4-fold site of O is empty, 2.53 Å from the Cu, 4.30 Å from the Cl and 4.56 Å from the Cl. Of the host's other atoms, these have drawn together: Cu–Cu from 3.00 to 2.51 Å, Cu–Cu from 3.00 to 2.44 Å, Cu–Cu from 3.00 to 2.45 Å, Cu–Cu from 3.00 to 2.41 Å and Cu–Cu from 3.00 to 2.45 Å, and 2 more pairs.", "largest_force_eV_per_Å": 0.03, "triplet_above_the_closed_shell_at_this_structure_and_k_point_eV": 0.59, "nearest_and_most_shifted_atoms": {"columns": "atom, x, y and z (Å from the defect's middle), Bader charge (e), and initial-state shift (eV; Cl 2p, Cu 2p and O 1s) from its own site in the perfect crystal, or for one of the defect's own atoms from its reference", "rows": ["Cu1 -0.261 0.912 -0.885 +0.40 +0.07", "Cl2 0.786 -1.515 1.526 -0.63 -3.04", "Cl3 -1.764 -0.273 0.243 -0.60 -3.08", "Cu4 3.229 0.602 -0.569 +0.29 +0.41", "Cu5 1.518 0.638 -2.508 +0.28 +0.52", "Cu6 1.530 2.500 -0.607 +0.28 +0.54", "Cu7 3.256 2.277 -2.277 +0.23 +0.43", "Cu8 1.292 -0.988 -0.687 +0.44 -0.16", "Cu9 1.285 0.715 1.055 +0.45 -0.16", "O10 -1.946 1.665 -1.740 -1.10 -0.52", "Cu11 -1.540 -1.811 1.787 +0.58 -0.39", "Cu12 -3.449 -2.060 -0.277 +0.58 -0.48", "Cu13 -3.429 0.212 2.087 +0.58 -0.51", "Cu14 -0.864 2.687 -2.765 +0.55 +0.36", "Cu15 1.353 -4.120 2.009 +0.59 -0.37", "Cu16 1.367 -2.053 4.129 +0.59 -0.38", "O17 -4.466 -0.902 0.887 -1.10 -0.43", "Cu18 3.261 4.410 -0.183 +0.56 +0.47", "Cu19 3.310 0.269 -4.432 +0.57 +0.50"]}, "references": {"Cl_O(+1)": "One Cl lies on a 4-fold site of O, with 4 Cu at 2.13 Å."}, "primitive_cell_Å": ["4.2470 0.0000 0.0000", "0.0000 4.2470 0.0000", "0.0000 0.0000 4.2470"], "supercell_matrix": [[-2, 1, 2], [2, -2, 1], [2, 1, 2]], "nearest_image_Å": 12.7}, "run_times": ["r²SCAN relaxation in VASP, with core levels and a triplet's single point, 2 runs (120 atoms): 814 to 1,654 s each on 16 vCPUs (AMD EPYC).", "r²SCAN relaxation of the perfect cell in VASP, with core levels (120 atoms): 454 s on 16 vCPUs (AMD EPYC).", "r²SCAN single point in VASP, and its Bader charges in critic2, 3 runs (120 atoms): 377 to 462 s each on 16 vCPUs (AMD EPYC, Intel Xeon).", "r²SCAN single points without a core hole and with each, in VASP, from a semilocal warm-up, 4 runs (120 atoms): 505 to 1,124 s each on 16 vCPUs (AMD EPYC).", "HSE06 single point without a core hole, in VASP, from a semilocal warm-up, 3 runs (120 atoms): 1,612 to 2,066 s each on 16 vCPUs (AMD EPYC, Intel Xeon).", "HSE06 single point with a core hole, in VASP, from a semilocal warm-up, 6 runs (120 atoms): 1,105 to 2,310 s each on 16 vCPUs (AMD EPYC, Intel Xeon).", "PBEsol single points without a core hole and with each, in VASP, from a semilocal warm-up, 4 runs (120 atoms): 308 to 948 s each on 16 vCPUs (AMD EPYC, Intel Xeon).", "PBEsol single point without a core hole, in VASP, from a semilocal warm-up (120 atoms): 175 s on 16 vCPUs (AMD EPYC)."]}